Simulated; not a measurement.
{"formula": "PuAlSiH", "space_group": "P-6m2", "property": "magnetic ground state among collinear orders", "method": {"name": "r²SCAN", "program": "dft", "known_error": "On compounds of Ce, Yb and the actinides in our tests, it told rightly whether a magnet has a net moment or is an antiferromagnet in 29 of 41, and gave moments to 30 of 43 that have no magnetic order."}, "notes": ["The moments are spins alone, and a site's is that within a sphere whose radius is about 0.4 of its atom's shortest bond.", "The values with spin–orbit coupling rest on a further run, with no atom moved and the spins started along c. All the others leave it out. A small change in an actinide's spin doesn't show that the coupling matters little.", "A partly filled 5f shell has several states in r²SCAN, and a calculation can end in one that is up to 0.1 eV per atom above the lowest, with another gap and another ranking of the magnetic orders. In our tests, r²SCAN's volumes for metals with moments on plutonium ran from 6% too small to 10% too large.", "The moments on plutonium are the spins alone, without the orbital moment, which opposes the spin and is usually as large or larger. The real moments on plutonium, and their order, may be quite different, and in many such metals they vanish. With five 5f electrons plutonium's real moment is about 1 μB at most, and with six it is zero, so a larger spin here doesn't mean a larger real moment.", "The fillings of the 5f orbitals in these states weren't compared, so some of the difference between them may not be a coupling of the spins.", "DFT can miss strong correlation in the 5f bands of plutonium, so the real states at the Fermi level may be quite different.", "r²SCAN can give a metal moments that are too large, or that the real one lacks, and can choose the wrong order."], "caution": "Some of these results are doubtful; see the notes after them.", "structure": {"cell": {"a": 4.173, "c": 4.154}, "sites": [["Pu", "1a", 0, 0, 0], ["Al", "1d", "1/3", "2/3", 0.5], ["Si", "1f", "2/3", "1/3", 0.5], ["H", "1c", "1/3", "2/3", 0]], "relaxed_in": "r²SCAN", "starting_structure": "a calculated one, made by putting other elements into a structure from the Materials Project or the Crystallography Open Database and relaxing it with the learned potential PET-OMat"}, "values": {"magnetic_order": "antiferromagnetic", "kind_of_order_is_decided_in_this_method": true, "net_moment_μB_per_formula_unit": 0.0, "site_moments_μB": {"Pu": [4.61, -4.61]}, "with_spin_orbit": {"sizes_of_spin_moments_μB": {"Pu": 4.38}}, "without_it_on_the_same_k_points": {"sizes_of_spin_moments_μB": {"Pu": 4.61}}, "list_of_orders_from_another_structure_or_filling": [{"order": "the ground state's order (spins opposed in none of the Pu–Pu pairs at 4.03 Å, 2/3 at 4.20 Å and 2/3 at 7.28 Å)", "energy_meV_per_magnetic_atom": -116}, {"order": "spins opposed in none of the Pu–Pu pairs at 4.03 Å, 2/3 at 4.20 Å and 1/3 at 7.28 Å", "energy_meV_per_magnetic_atom": -109}, {"order": "spins opposed in all of the Pu–Pu pairs at 4.03 Å, 2/3 at 4.20 Å and 2/3 at 7.28 Å", "energy_meV_per_magnetic_atom": -95}, {"order": "spins opposed in half of the Pu–Pu pairs at 4.03 Å, 2/3 at 4.20 Å and 1/3 at 7.28 Å", "energy_meV_per_magnetic_atom": -91}, {"order": "parallel spins", "energy_meV_per_magnetic_atom": 0}]}, "ground_state": {"method": "r²SCAN", "program": "dft", "energy_above_hull_meV_per_atom": 1}, "notes_on_the_results": {"notes": ["By their coarse meshes of k-points, the list's energies can be several meV off.", "The runs in the list of orders had another structure, spin state or filling of the orbitals than the ground state, so their energies don't measure the coupling of its spins.", "Spins are parallel out to 4.15 Å, and opposed in 2/3 of the Pu–Pu pairs at 4.17 Å and in 2/3 at 5.89 Å. The spins form alternating (100) layers, 3.6 Å apart.", "This is the lowest state found from seven collinear starts. The list's distances and energies, per Pu, are from rougher runs with fewer k-points, on the structure to which parallel spins first relaxed. With the two compared states relaxed and with the full k-points, this state lies 94 meV per Pu below parallel spins. The list leaves out further states, from −84 up.", "Parallel spins gain 46 meV per Pu by a distortion that changes the crystal's symmetry, to which an opposed order led, and the comparison allows for that. Much of that gain may come from another filling of the f orbitals, and not from the atoms' moves.", "In its magnetic order, a distortion shifts atoms by up to 0.01 Å, which is averaged out in the structure that is given.", "The ground state's bands, in r²SCAN, touch or overlap only slightly, and that functional can close a real gap.", "Spin–orbit coupling takes the ground state's density of states at the Fermi level from 0.07 to 0.15 per eV per atom."]}}